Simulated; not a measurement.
{"formula": "Ba5SrMg4", "space_group": "P4/mmm", "property": "surface energy and work function", "of": {"face": "(1 0 1)", "termination": "Mg, with Ba at 0.19 Å and Mg at 0.79 Å beneath it as cut"}, "method": {"name": "r²SCAN on a slab", "program": "dft", "known_error": "In our r²SCAN tests, work functions were 0.2 eV too low on average and up to 0.7 (37 faces of 16 crystals), and five elements' mean surface energies within 21% of measurement; compounds' are untested."}, "notes": ["The surface stress is rough: in our test on one face of a metal, it went from 0.8 to 1.9 N/m with the mesh and the thickness.", "The cut breaks 15.0 Ba–Mg (3.76 to 3.81 Å), 4.7 Ba–Ba (4.37 Å), 3.7 Ba–Sr (4.50 Å) and 0.9 Sr–Sr (4.37 Å) bonds per nm², for the two new faces together.", "The slab is bare and stoichiometric. A learned potential (PET-OMat) chose its cut and starting positions, from which r²SCAN relaxed it. A reconstruction may have been missed, and no other thickness was tried."], "values": {"surface_energy_J_per_m2": 0.49, "work_function_eV": 2.7, "tensile_surface_stress_averaged_over_directions_N_per_m": 0.4, "outer_atoms_move_out_from_slab_middle_A": {"Mg": -0.27}}, "structure": {"cell": {"a": 4.375, "c": 24.042}, "sites": [["Ba", "1a", 0, 0, 0], ["Ba", "2g", 0, 0, 0.1835], ["Ba", "2g", 0, 0, 0.3641], ["Sr", "1d", 0.5, 0.5, 0.5], ["Mg", "2h", 0.5, 0.5, 0.0907], ["Mg", "2h", 0.5, 0.5, 0.2752]], "relaxed_in": "r²SCAN", "starting_structure": "a calculated one from the Alexandria database", "slab": {"atoms": 30, "thickness_A": 12.9, "surface_cell": {"a": 4.37, "b": 24.44, "gamma": 90.0}}}, "ground_state": {"method": "r²SCAN", "program": "dft", "energy_above_hull_meV_per_atom": 27, "magnetic_order": "none"}, "notes_on_the_results": {"notes": ["Relaxing forms new Mg–Mg bonds of 3.23 Å."]}, "run_times": {"this_property": ["The learned potential PET-OMat, first guess at the structure, which DFT may not use (10 atoms): 7 s on 4 vCPUs (AMD EPYC).", "The learned potential PET-OMat, screening and relaxations of candidate slabs, 3 runs (at most 112 atoms): from 43 s (1 face) to 5.0 min (15 faces) on 16 vCPUs (AMD EPYC), summing to 7.6 min.", "r²SCAN relaxation in a fixed cell, 4 runs (cell with vacuum): from 18 s (10 atoms, 81 k-points, 4 steps) to 2.0 min (30 atoms, 18 k-points, 5 steps) on 16 vCPUs (Intel Xeon), summing to 5.3 min.", "r²SCAN single point (10 atoms, 169 k-points, cell with vacuum): 56 s on 4 vCPUs (Intel Xeon).", "r²SCAN single point, 6 runs: from 16 s (10 atoms, 507 k-points) to 90 s (30 atoms, 39 k-points, cell with vacuum) on 16 vCPUs (Intel Xeon), summing to 5.5 min.", "Together these used 5.0 vCPU-hours.", "These runs were for 4 cuts of its faces together."]}}